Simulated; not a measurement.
{"formula": "Na2CaP2S6·8H2O", "space_group": "C2/c", "property": "spin–orbit splittings at the band edges", "method": {"name": "r²SCAN with spin–orbit coupling", "program": "dft", "known_error": "In our tests on 11 semiconductors with no atom heavier than tellurium, r²SCAN's split-off energies were typically 5% under the measured ones (in Carrier and Wei, arXiv:cond-mat/0403409), while its gaps are usually too narrow, and its spin splittings have had only one test against measurement (Sakano et al., arXiv:1205.3005)."}, "notes": ["The bands, and so the gap, were made self-consistent with spin–orbit coupling, with no atom moved.", "The crystal has an inversion, which with time reversal keeps every level twofold, so no band's spins are split.", "Coordinates of k are in the reciprocal axes of the conventional cell.", "The remaining notes are on the crystal's structure and ground state.", "The gap in r²SCAN+rVV10 is typically 20 to 30% too narrow, by our tests."], "values": {"r²SCAN_gap_without_the_coupling_eV": 3.72, "r²SCAN_gap_with_the_coupling_eV": 3.72, "valence_top_at": "zone-boundary point k = (1, 0, 0)", "conduction_bottom_at": "zone-boundary point k = (1, 0, 0)", "valence_spin_splitting_meV": 0, "valence_spin_splitting_coefficient_α_eV_Å": 0, "conduction_spin_splitting_meV": 0, "conduction_spin_splitting_coefficient_α_eV_Å": 0}, "structure": {"cell": {"a": 14.459, "b": 9.22, "c": 14.057, "beta": 115.59}, "sites": [["Na", "4c", 0.25, 0.25, 0], ["Na", "4e", 0, 0.1712, 0.25], ["Ca", "4e", 0, 0.7468, 0.25], ["H", "8f", 0.0384, 0.3098, 0.9726], ["H", "8f", 0.0535, 0.0218, 0.9197], ["H", "8f", 0.065, 0.0359, 0.6279], ["H", "8f", 0.0838, 0.4404, 0.9403], ["H", "8f", 0.145, 0.5026, 0.7994], ["H", "8f", 0.1375, 0.4378, 0.6971], ["H", "8f", 0.199, 0.0685, 0.8273], ["H", "8f", 0.2173, 0.215, 0.7826], ["P", "8f", 0.1999, 0.2368, 0.5426], ["O", "8f", 0.0074, 0.0422, 0.6469], ["O", "8f", 0.0818, 0.3335, 0.937], ["O", "8f", 0.0952, 0.4597, 0.7338], ["O", "8f", 0.1831, 0.1727, 0.8232], ["S", "8f", 0.0642, 0.326, 0.4471], ["S", "8f", 0.1885, 0.0209, 0.5653], ["S", "8f", 0.2222, 0.1633, 0.316]], "relaxed_in": "r²SCAN+rVV10", "starting_structure": "a measured one from the Crystallography Open Database"}, "ground_state": {"method": "r²SCAN+rVV10", "program": "dft", "energy_above_hull_meV_per_atom": 12, "magnetic_order": "none"}, "notes_on_the_results": {"notes": ["Without the coupling, neither edge is a threefold level that lies clear of the other bands, so no split-off energy is given."]}, "run_times": {"this_property": ["r²SCAN single point, 2 runs (70 atoms): 6 s (15 k-points) and 23 s (63 k-points) on 16 vCPUs (AMD EPYC).", "r²SCAN single point with band energies, 3 runs (70 atoms, 15 k-points): from 25 s (bands at 30 k-points) to 36 s (bands at 59 k-points) on 16 vCPUs (AMD EPYC), summing to 88 s.", "r²SCAN+SOC single point with band energies (70 atoms, 15 k-points, with a search for the band edges over many further k-points): 39 s on 16 vCPUs (AMD EPYC).", "Together these used 42 vCPU-minutes."]}}